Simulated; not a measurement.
{"formula": "LiN", "space_group": "Immm", "property": "electric field gradients and quadrupole couplings", "method": {"name": "r²SCAN", "program": "dft", "known_error": "In our tests on 74 crystals, 83 quadrupole couplings of various elements lay typically 10% from the measured ones, and within 25% four times in five, though small ones can be far off."}, "notes": ["The gradients are for atoms at rest. Vzz is the tensor's principal value of largest size. A coupling is the size of eQVzz/h, for the isotope's tabulated quadrupole moment Q (Stone, IAEA, INDC(NDS)-0833, 2021). A site's number counts its element's sites in the structure's order."], "values": {"sites": {"Li1": {"Vzz_1e21_V_per_m2": -0.36, "asymmetry": 0.54, "isotope": "7Li", "quadrupole_coupling_size_MHz": 0.351, "highest_NQR_line_MHz": 0.184}, "Li2": {"Vzz_1e21_V_per_m2": -0.19, "asymmetry": 0.45, "isotope": "7Li", "quadrupole_coupling_size_MHz": 0.183, "highest_NQR_line_MHz": 0.095}, "Li3": {"Vzz_1e21_V_per_m2": -0.19, "asymmetry": 0.52, "isotope": "7Li", "quadrupole_coupling_size_MHz": 0.183, "highest_NQR_line_MHz": 0.095}, "N": {"Vzz_1e21_V_per_m2": -1.42, "asymmetry": 0.14, "Vzz_axis": "at 80° to its shortest bond (to N)", "isotope": "14N", "quadrupole_coupling_size_MHz": 0.703, "highest_NQR_line_MHz": 0.551}}}, "structure": {"cell": {"a": 3.06, "b": 4.404, "c": 10.623}, "sites": [["Li", "2a", 0, 0, 0], ["Li", "2c", 0.5, 0.5, 0], ["Li", "4i", 0, 0, 0.2479], ["N", "8l", 0, 0.3569, 0.1225]], "relaxed_in": "r²SCAN", "starting_structure": "a calculated one from the Open Quantum Materials Database"}, "ground_state": {"method": "r²SCAN", "program": "dft", "energy_above_hull_meV_per_atom": 0, "magnetic_order": "none"}, "notes_on_the_results": {"notes": ["Among the atoms of N, Vzz lies along 2 different directions.", "By Löwdin's projections, N's p orbital along the axis of Vzz holds 1.43 electrons, and the two across it 1.33 each on average. These counts move charge from anions to cations, so they compare only between sites with like neighbours, and to about 0.03 electron. In our tests an imbalance of under 0.2 electron followed the gradient poorly.", "At Li1, Li2 and Li3, a coarser mesh of k-points may change the gradient by up to a quarter, or by 0.04 × 10²¹ V/m² where it is small."]}, "run_times": {"this_property": ["r²SCAN single point with electric field gradients, 2 runs (8 atoms): 5 s (3,000 k-points) and 7 s (6,000 k-points) on 16 vCPUs (AMD EPYC).", "r²SCAN single point (8 atoms, 1,296 k-points): 10 s on 4 vCPUs (AMD EPYC).", "Together these used 3.9 vCPU-minutes."]}}